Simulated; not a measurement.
{"formula": "K7SrBi2B15O30", "space_group": "R32", "property": "elastic stiffness", "method": {"name": "r²SCAN, from the stresses under small strains with the atoms relaxed, at 0 K", "program": "dft", "known_error": "In our tests of r²SCAN on semiconductors and insulators without moments, the bulk modulus was typically 6% from the measured one (167 crystals), and the shear modulus 4%, mostly too high (57)."}, "notes": ["The values leave out spin–orbit coupling.", "The remaining notes are on the crystal's structure and ground state.", "With spin–orbit coupling a gap in r²SCAN is usually too narrow, so it needn't be nearer the real one than the gap without."], "caution": "Some of these results are doubtful; see the notes after them.", "structure": {"cell": {"a": 13.381, "c": 15.277}, "sites": [["K", "3a", 0, 0, 0], ["K", "9d", 0.5103, 0, 0], ["K", "9e", 0.5272, 0, 0.5], ["Sr", "3b", 0, 0, 0.5], ["Bi", "6c", 0, 0, 0.2659], ["B", "9d", 0.2496, 0, 0], ["B", "18f", 0.0831, 0.5229, 0.2828], ["B", "18f", 0.0966, 0.5332, 0.8008], ["O", "18f", 0.0104, 0.1897, 0.0776], ["O", "18f", 0.0199, 0.5202, 0.2092], ["O", "18f", 0.0316, 0.4359, 0.344], ["O", "18f", 0.0553, 0.9129, 0.6243], ["O", "18f", 0.0575, 0.8797, 0.1973]], "relaxed_in": "r²SCAN", "starting_structure": "a measured one from the Crystallography Open Database"}, "values": {"bulk_modulus_GPa": null, "shear_modulus_GPa": null, "young_modulus_GPa": null, "poisson_ratio": null, "elastically_stable": null, "elastic_constants_GPa": null, "density_g_per_cm3": 2.99}, "ground_state": {"method": "r²SCAN", "program": "dft", "energy_above_hull_meV_per_atom": 11, "magnetic_order": "none"}, "notes_on_the_results": {"notes": ["A strain of about 1% moves atoms by up to 0.29 Å, too far for the stresses to be taken as linear in it, so there are no reliable elastic constants. The crystal is very soft along that motion, or unstable. Atoms of the site O2, counting that element's sites in the structure's order, move furthest, one of them roughly along [11−1], under the strain ε₁ = −0.2%, ε₂ = −0.8%, ε₆ = −0.9% (x along a and y in the plane of a and b).", "A linear fit to the stresses all the same gives, in GPa, C₁₁ = 25.1, C₁₂ = 30.7, C₁₃ = 35.1, C₃₃ = 66.2, C₄₄ = 25.2, C₁₄ = 14.4 (atoms relaxed under strains of about 1%, x along a and y in the plane of a and b). By those the crystal would be mechanically unstable, but such a fit can't show that it is. These numbers may be far off, and don't count as results.", "The remaining notes are on the crystal's structure and ground state.", "The ground state's band edges weren't searched for again with spin–orbit coupling, so its gap with that may be too wide.", "Without spin–orbit coupling, a wide gap in r²SCAN of an oxide of Bi is typically within about 10% of the measured edge of absorption."]}, "run_times": {"this_property": ["r²SCAN relaxation in a fixed cell for the elastic constants, 4 runs (55 atoms, 32 k-points): from 85 s (8 steps) to 2.0 min (12 steps) on 16 vCPUs (Intel Xeon), summing to 6.5 min."]}}